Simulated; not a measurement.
{"formula": "Ti3VO8", "space_group": "C222", "property": "refractive index and optical absorption", "method": {"name": "r²SCAN+U by independent particles, moved to HSE06's gap, without excitons, local fields, phonons or spin–orbit coupling", "program": "dft", "known_error": "We have no test on magnets, and in our tests on 54 other crystals with direct gaps over 1.2 eV, it missed the refractive index measured below the gap by 3% on average."}, "notes": ["The onsets share the error of HSE06's gap. In our tests on seven magnetic oxides of Ti or V, HSE06's gap was 0.9 to 2.2 eV wider than the measured one.", "Coordinates of k are in the reciprocal axes of the conventional cell.", "The remaining notes are on the crystal's structure and ground state.", "r²SCAN+U can choose the wrong magnetic order, or give one to a crystal that really has none.", "A U can give moments to a compound with one d electron that really has none, as it does the metal SrVO₃, and VO₂, whose ions really pair."], "caution": "Some of these results are doubtful; see the notes after them.", "values": {"refractive_index_at_long_wavelengths": 2.25, "electronic_permittivity": 5.05, "refractive_index_at_589_nm": 2.34, "refractive_index_at_589_nm_by_polarisation": {"along a": 2.21, "along b": 2.39, "along c": 2.41}, "birefringence_at_long_wavelengths": 0.18, "birefringence_at_589_nm": 0.206, "abbe_number": 17, "onset_of_direct_absorption_at_1_per_μm_eV": 2.84, "onset_above_band_gap_eV": 0.25, "onset_of_direct_absorption_at_10_per_μm_eV": 4.5, "direct_absorption_at_589_nm_per_μm": 0, "efficiency_of_an_ideal_solar_cell_0.5_μm_thick_by_direct_absorption_percent": 4.7}, "structure": {"cell": {"a": 5.329, "b": 9.01, "c": 5.727}, "sites": [["Ti", "2a", 0, 0, 0], ["Ti", "4k", 0.25, 0.25, 0.7541], ["V", "2d", 0, 0, 0.5], ["O", "4g", 0, 0.2217, 0], ["O", "4h", 0, 0.2113, 0.5], ["O", "8l", 0.2388, 0.0347, 0.7508]], "relaxed_in": "r²SCAN+U (U = 1.4 eV on Ti and 1 eV on V)", "starting_structure": "a calculated one from the Alexandria database"}, "ground_state": {"method": "r²SCAN+U", "program": "dft", "energy_above_hull_meV_per_atom": 107, "magnetic_order": "ferromagnetic", "kind_of_order_is_decided_in_this_method": false}, "notes_on_the_results": {"notes": ["Every transition is moved up by 1.50 eV, which makes the least direct gap 2.84 eV, as in HSE06. The band gap in HSE06 is 2.58 eV, and without a phonon or the flip of a spin nothing is absorbed between the two.", "The transition across r²SCAN+U's least direct gap, at a point near k = (0.42, 0, 0.5), is weak: its Kane energy 2|p|²/m is 0.05 eV, as a mean over polarisations (0.00 along a, 0.04 along b and 0.10 along c). The first transition at that point whose mean Kane energy is 1 eV or more lies 2.77 eV higher.", "Some polarisation reaches 1 per μm at 2.84 eV, but from 3.36 to 3.53 eV none does, and only at 3.69 eV do they all. By axis, it is first reached at 2.89 eV along a, 3.59 eV along b and 2.84 eV along c. In between, the strongest absorption falls back to 0.18 per μm, at 3.46 eV.", "Up to 10 eV, the mean ε₂, smoothed, has peaks of 0.40 at 3.0 eV, 0.98 at 3.9 eV, 7.6 at 6.0 eV and 8.1 at 9.0 eV.", "Sunlight (AM1.5G) offers 5.2 mA/cm² above the band gap of 2.58 eV, of which a film 500 nm thick on a mirror, with no reflection at its front, absorbs 2.2 by direct transitions. With only the radiative loss of a perfect absorber with that gap, a film's efficiency would be 4.7%. That is as uncertain as the absorption near the edge.", "The shift exceeds the gap that it corrects, so the strength of the absorption near the edge is uncertain. Where that absorption is strong, the index is uncertain too, even at long wavelengths. In a magnet one shift for all transitions is crude, and those within an ion's own shell, which colour many such crystals, are missing.", "A weaker band lies below the main absorption, and the onset at 1 per μm may be either's.", "The remaining notes are on the crystal's structure and ground state.", "The magnetic order is undecided, since the lowest states are too close to rank with confidence.", "The gap depends on the order: in r²SCAN+U and on the same k-points, another state, with opposed spins and no net moment, has a gap that is 0.09 eV wider."]}, "run_times": {"this_property": ["HSE06 single point with band energies (12 atoms, 48 k-points, bands at 7 k-points, spin-polarised): 36 s on 16 vCPUs (AMD EPYC).", "r²SCAN+U single point with independent-particle optics, 2 runs (12 atoms, 288 k-points, spin-polarised): 94 s (1 k-point for the optics, 36 empty bands) and 14 min (53 empty bands) on 4 vCPUs (AMD EPYC).", "Together these used 74 vCPU-minutes."]}}